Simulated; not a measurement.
{"formula": "FeNiPt2", "space_group": "P4/mmm", "property": "Bader charges", "method": {"name": "r²SCAN, with Bader's analysis of the density", "program": "our DFT code", "known_error": "In our tests on over 100 crystals, our DFT code's and VASP's mean charges of an element differed by 0.01 e in the median, and by about 0.3 e at most, in perchlorates, where our DFT code's match a calculation with all the electrons."}, "notes": ["A Bader charge is not an oxidation state: in a salt it's usually smaller, and in an alloy it also counts how the atoms share the space.", "Our own script averages the atoms' charges, and gives any maximum of the density on a bond between two like atoms of a non-metal or metalloid to those atoms.", "Electrons between the atoms, as in an electride, count as an atom's unless the density has a maximum there.", "The values leave out spin–orbit coupling.", "The remaining notes are on the crystal's structure and ground state.", "A crystal with this formula and space group has been made, but this one began from another, predicted structure, and needn't have the same arrangement of atoms.", "r²SCAN puts the magnetic metals Cr, Fe and Co too low in energy beside many of their compounds, so one that has been made can seem unstable, most of all where that element is among its competing phases.", "r²SCAN can give a metal moments that are too large, or that the real one lacks, and can choose the wrong order."], "caution": "The crystal's structure or ground state is in some doubt; see the notes after the results.", "structure": {"cell": {"a": 2.715, "c": 7.335}, "sites": [["Fe", "1a", 0, 0, 0], ["Ni", "1b", 0, 0, 0.5], ["Pt", "2h", 0.5, 0.5, 0.2532]], "relaxed_in": "r²SCAN", "starting_structure": "a calculated one from the Alexandria database"}, "values": {"mean_charges_e": {"Fe": 0.8, "Ni": 0.39, "Pt": -0.6}, "mean_basin_volumes_Å3": {"Fe": 9.9, "Ni": 10.2, "Pt": 17.0}}, "ground_state": {"method": "r²SCAN", "program": "our DFT code", "energy_above_hull_meV_per_atom": 71, "magnetic_order": "ferromagnetic"}, "notes_on_the_results": {"notes": ["The remaining notes are on the crystal's structure and ground state.", "The crystal lies 71 meV per atom above another structure of this formula, one from the Materials Project in space group P4/mmm too but with its atoms arranged differently."]}, "run_times": {"this_property": ["Our DFT code, r²SCAN single point with Bader charges (4 atoms, 4,608 k-points, spin-polarised): 6.3 min on 4 vCPUs (Intel Xeon)."]}}